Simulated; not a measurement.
{"fragment": "Ti(N(CH3)2)2Cp", "formula": "TiC9H17N2", "abbreviations": {"Cp": "cyclopentadienyl, C5H5"}, "face": "TiN(100)", "about": "Part of a network of reactions for the thermal atomic layer deposition of TiN on itself. The slab was cut from the crystal at rev-vdW-DF2's lattice (a = 4.230 Å), and is 6.4 Å thick, with its lowest 50% of atoms held and N and Ti outermost. In rev-vdW-DF2 it had the lowest surface energy of 6 endings with the film's own formula, of 6 low-index faces that aren't polar, each in its smallest cell. In rev-vdW-DF2's tests of this slab with Cl, CO and an adatom, a finer k-mesh than the energies' moved an energy of adsorption by up to 0.03 eV (1.4%), a wider cell (where the site was the same) by 0.010 eV (0.5%), and more held layers by 0.12 eV (6.2%), where the percentages are of those energies' mean size. Its low work function can bring the program's warning of density in the vacuum, but 7.5 Å more vacuum moved the energies of NH₃, NH₂ and Br by under 0.001 eV (0.1% of their binding). Vibrations are taken on a rigid slab, so by the reduced mass the stretch of a bond to one of its N, other than H's, can be a quarter or more too low.", "method": "Plane-wave PAW DFT. rev-vdW-DF2 made the structures and vibrations, from starts that learned potentials proposed, and r²SCAN+rVV10, optB88-vdW and RPBE are single points on those structures. optB88-vdW is close kin to rev-vdW-DF2, so their agreement shows little, and RPBE has no dispersion, so it binds large fragments too weakly. A star marks what is adsorbed. Each fragment is alone in its cell on a clean face, where a film that grows is crowded and rough. Energies are electronic, with no zero-point energy unless they say so. The slab is Ti60N60, with its lowest 60 atoms held, in a cell of 1.34 nm² by 25 Å, with a dipole correction. Its k-mesh is 2×2 shifted for structures and 2×2 shifted for energies, which are extrapolated from a Gaussian smearing of 0.2 eV. Each energy had a search for lower electronic states. rev-vdW-DF2's also tested for a magnet, and the other methods have spin only where it found one. Free molecules and solids were relaxed in rev-vdW-DF2 too, in cells and meshes of their own, and each method has one cutoff for them and the slab. Atoms count as bonded within 1.22 times the sum of their covalent radii plus 0.1 Å, and hollows of different stacking aren't told apart. Wavenumbers are with the slab held still, so by the reduced mass the stretch of a bond to one of its atoms is too low, by up to about half where that atom is much the lighter.", "search": "The learned potential PET-MAD relaxed 112 starts, which were made by docking it at random sites. It then tried 96 changes to the lowest. Another learned potential relaxed 144 more starts. DFT relaxed 2 of the proposed structures.", "known_errors": ["Against 9 binding energies of H, O and small molecules on Ru, Rh and Ir, derived from measurements, the mean absolute error was 0.33 eV (29% of the mean size) in rev-vdW-DF2, 0.49 (43%) in r²SCAN+rVV10, 0.33 (29%) in optB88-vdW and 0.29 (25%) in RPBE. In rev-vdW-DF2, all of them were too strong. RPBE's error is mostly that of NH₃ and two alkanes, which it binds too weakly or not at all. In rev-vdW-DF2, 7 differences between them of over 0.2 eV (0.61 on average) were 25% off, and 100% had the right sign. So rev-vdW-DF2 missed our pass mark (0.2 eV and 25%, with differences under 50% off and 85% right in sign). Trends between faces are barely tested. No measured case had a halogen, a precursor or a large ligand, or was on Mo or a compound.", "In all 26 whole reactions that were checked against tabulated enthalpies (of metal halides, carbonyls and RuO₄), all four methods put the way from the gaseous precursor to the film too far uphill, by a mean 1.6 to 1.9 eV a molecule (47% to 57% of the mean size). Their spread doesn't show this error, and how it's shared among the steps is unknown.", "A random 75 early fragments were searched again, about three times as hard and from another seed. In rev-vdW-DF2 that found a state over 0.1 eV lower (3% of a mean formation energy) in 6 of them, by at most 0.8 eV. The larger ones among them had had about 50 to 65 starts on PET-MAD, where later ones have 112."], "first_starts_that_became_something_else_on_PET-MAD": {"TiH(cyclo[CCHCHCHCH])(N(CH3)2)2*": 1}, "formation_energy_eV": {"reaction": "Ti(solid) + 9 CH4(g) + 2 NH3(g) → Ti(N(CH3)2)2(Cp)* + 12.5 H2(g)", "rev-vdW-DF2": 5.62, "r²SCAN+rVV10": 6.33, "optB88-vdW": 5.18, "RPBE": 9.93, "range": "4.75 eV, 70% of their mean size (1.15 eV without RPBE)", "signs": "agree"}, "in_rev-vdW-DF2": {"bonded": "Ti to 1 N and 4 Ti; N to 1 Ti (×2)", "bonds_to_the_slab_Å": {"Ti1–N(s)": [2.05], "Ti1–Ti(s)": [2.89, 2.9, 3.27, 3.28], "N6–Ti(s)": [2.2], "N15–Ti(s)": [2.21]}, "own_bonds_Å": {"Ti1–N6": 2.15, "C2–N6": 1.47, "N6–C7": 1.47, "Ti1–N15": 2.16, "C11–N15": 1.47, "N15–C16": 1.47, "Ti1–C20": 2.44, "Ti1–C22": 2.46, "C20–C22": 1.41, "Ti1–C24": 2.43, "C22–C24": 1.42, "Ti1–C26": 2.37, "C24–C26": 1.42, "Ti1–C28": 2.38, "C20–C28": 1.42, "C26–C28": 1.44}, "bader_charge_e": -0.21, "bader_charges_e": {"Ti1": 1.62, "C2": 0.33, "N6": -1.15, "C7": 0.31, "C11": 0.33, "N15": -1.15, "C16": 0.31, "C20": -0.12, "C22": -0.14, "C24": -0.12, "C26": -0.21, "C28": -0.21}, "work_function_eV": {"clean": 3.18, "with_it": 2.83}, "d_band_centre_of_the_bonded_atoms_when_clean_eV": 0.79, "largest_move_of_a_slab_atom_Å": 0.17, "wavenumbers_cm-1": "51 65 81 91 109 120 142 185 191 194 198 216 225 246 250 264 280 320 330 348 374 406 415 455 458 513 545 591 596 767 784 791 823 825 886 896 903 912 975 994 1005 1011 1041 1050 1054 1060 1079 1086 1106 1107 1118 1185 1190 1231 1343 1357 1364 1364 1384 1391 1412 1416 1417 1422 1424 1431 1434 1457 1458 1481 2757 2761 2858 2862 2876 2878 2896 2899 3031 3041 3043 3060 3081 3092 3125 3176 3178", "structure_Å": "Ti1 0.00 0.00 2.15; C2 0.02 3.12 2.68; H3 -1.02 3.05 2.35; H4 0.05 3.20 3.79; H5 0.45 4.08 2.30; N6 0.83 1.99 2.21; C7 2.15 2.21 2.81; H8 2.16 2.00 3.90; H9 2.46 3.26 2.67; H10 2.92 1.58 2.33; C11 1.45 -2.76 2.69; H12 1.53 -2.82 3.79; H13 2.26 -3.42 2.30; H14 0.49 -3.17 2.37; N15 1.66 -1.39 2.21; C16 2.93 -0.98 2.81; H17 3.68 -1.79 2.69; H18 2.84 -0.78 3.90; H19 3.34 -0.08 2.33; C20 -1.54 0.82 3.85; H21 -1.61 1.87 4.10; C22 -0.71 -0.13 4.50; H23 -0.01 0.08 5.31; C24 -0.95 -1.39 3.90; H25 -0.49 -2.32 4.19; C26 -1.90 -1.23 2.86; H27 -2.38 -2.03 2.30; C28 -2.27 0.16 2.83; H29 -3.08 0.60 2.25; Ti(s) -2.12 1.04 -0.11; Ti(s) -1.38 -1.93 -0.11; Ti(s) 1.58 -1.19 0.02; Ti(s) 0.84 1.77 0.01; N(s) -0.27 -0.08 0.12"}, "run_times": ["a search for a fragment's poses with the learned potential PET-MAD (149 atoms): 1,219 s on 16 vCPUs (AMD EPYC).", "relaxations with a learned potential, and not DFT (149 atoms): 37 s on one shared H100.", "rev-vdW-DF2 relaxation of a slab, 3 runs (120 to 149 atoms): 53 to 1,062 s each on 16 vCPUs (AMD EPYC, Intel Xeon).", "rev-vdW-DF2 single point on a slab, with a search for lower electronic states, 3 runs (120 to 149 atoms): 85 to 949 s each on 16 vCPUs (AMD EPYC, Intel Xeon).", "r²SCAN+rVV10 single point on a slab, with a search for lower electronic states, 2 runs (120 to 149 atoms): 259 to 297 s each on 16 vCPUs (Intel Xeon).", "optB88-vdW single point on a slab, with a search for lower electronic states, 2 runs (120 to 149 atoms): 63 to 256 s each on 16 vCPUs (AMD EPYC, Intel Xeon).", "RPBE single point on a slab, with a search for lower electronic states, 2 runs (120 to 149 atoms): 45 to 52 s each on 16 vCPUs (Intel Xeon).", "rev-vdW-DF2 force constants of an adsorbate by finite differences in the DFT code, 5 runs (149 atoms): 816 to 2,106 s each on 16 vCPUs (AMD EPYC, Intel Xeon)."]}